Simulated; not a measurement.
{"formula": "PdPtBi4", "space_group": "P4/mmm", "property": "Bader charges", "method": {"name": "r²SCAN+rVV10, with Bader's analysis of the density", "program": "our DFT code", "known_error": "In our tests on over 100 crystals, our DFT code's and VASP's mean charges of an element differed by 0.01 e in the median, and by about 0.3 e at most, in perchlorates, where our DFT code's match a calculation with all the electrons."}, "notes": ["A Bader charge is not an oxidation state: in a salt it's usually smaller, and in an alloy it also counts how the atoms share the space.", "Our own script averages the atoms' charges, and gives any maximum of the density on a bond between two like atoms of a non-metal or metalloid to those atoms.", "Electrons between the atoms, as in an electride, count as an atom's unless the density has a maximum there.", "The values leave out spin–orbit coupling."], "values": {"mean_charges_e": {"Pd": -0.54, "Pt": -0.91, "Bi": 0.36}, "mean_basin_volumes_Å3": {"Pd": 21.1, "Pt": 24.3, "Bi": 27.5}}, "structure": {"cell": {"a": 4.785, "c": 6.782}, "sites": [["Pd", "1a", 0, 0, 0], ["Pt", "1d", 0.5, 0.5, 0.5], ["Bi", "4i", 0, 0.5, 0.251]], "relaxed_in": "r²SCAN+rVV10", "starting_structure": "a calculated one from the Open Quantum Materials Database"}, "ground_state": {"method": "r²SCAN+rVV10", "program": "our DFT code", "energy_above_hull_meV_per_atom": 36, "magnetic_order": "none"}, "notes_on_the_results": {"notes": ["The remaining notes are on the crystal's structure and ground state.", "Another structure of this formula, one from Alexandria in space group P2_1/c, lies 21 meV per atom below the crystal."]}, "run_times": {"this_property": ["Our DFT code, r²SCAN+rVV10 single point with Bader charges (6 atoms, 576 k-points): 30 s on 4 vCPUs (Intel Xeon)."]}}